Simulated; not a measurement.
{"formula": "Y4Se7", "space_group": "P-42m", "property": "orbital make-up of the electronic states", "method": {"name": "r²SCAN, with Löwdin's projections of the states", "program": "our DFT code", "known_error": "In our tests on 61 crystals, our DFT code and VASP agreed within 0.05 eV on a centre and 1 point on a share nine times in ten, but another choice of orbitals often changes a share by 10 to 60% of itself, and typically moves a centre by 0.1 eV, or by 0.3 for an early metal's d and 0.7 for a metal's p."}, "notes": ["Our DFT code projects the states on free atoms' orbitals, made orthogonal by Löwdin's method, and our own script averages over energy, so counts and shares are approximate.", "A shell's centre is the mean energy of the middle 80% of its filled states, over all its element's atoms, and its marks are the means around their 10% and 90% points. Its count includes its share of the bonds, so a formally empty shell has one too.", "Energies are from the Fermi level, and states are counted down to −17 eV. A shell may have gaps between its marks, so its centre is a mean and needn't be a level. Weight in a distant band can pull a mark far out, and the centre too.", "Densities of states are of both spins, and are converged to about 5%, except beside narrow peaks and in dips. Those at the Fermi level are averaged over about 0.1 eV, so beside a steep edge they take in its tail.", "The rest of the states lies in shells that aren't named, such as most elements' outer s, or in no orbital, as between the atoms. Most metals' empty p shells aren't projected on, so their neighbours' counts and shares take in part of that weight.", "The d shell of Y is wide enough to take in part of the neighbours' states, so its weight in the filled states and at the Fermi level can be too high.", "These states are calculated without spin–orbit coupling, which would split Se 4p."], "values": {"filled_shells": {"Y 4d": {"electrons_per_atom": 1.8, "centre_eV": null, "lower_mark_eV": null, "upper_mark_eV": -2.1}, "Se 4p": {"electrons_per_atom": 4.6, "centre_eV": -3.6, "lower_mark_eV": -5.6, "upper_mark_eV": -1.9}}, "states_at_the_fermi_level_per_eV_per_atom": 0.12, "mean_states_per_eV_per_atom_in_ranges_from_the_fermi_level": {"−1.5 to 0 eV": 0.094, "−0.3 to 0 eV": 0.1, "0 to 0.3 eV": 0.15, "0 to 1.5 eV": 0.22}, "shares_at_the_fermi_level_percent": {"Se 4p": 49, "Y 4d": 44, "the rest": 7}, "states_at_the_fermi_level_per_eV_per_atom_of_its_element": {"Y 4d": 0.14, "Se 4p": 0.09}}, "structure": {"cell": {"a": 5.672, "c": 8.248}, "sites": [["Y", "4n", 0.245, 0.245, 0.2711], ["Se", "1a", 0, 0, 0], ["Se", "2e", 0.5, 0, 0], ["Se", "4n", 0.2536, 0.2536, 0.6333]], "relaxed_in": "r²SCAN", "starting_structure": "a calculated one, made by putting other elements into a structure from the Materials Project or the Crystallography Open Database and relaxing it with the learned potential PET-OMat"}, "ground_state": {"method": "r²SCAN", "program": "our DFT code", "energy_above_hull_meV_per_atom": 42, "magnetic_order": "none"}, "notes_on_the_results": {"notes": ["Part of Y 4d lies far down, among the s bands, which pull its lower mark down to −12.5 eV, and can pull its centre too, which comes out at −4.42 eV, so neither is given as a value.", "Within 1.5 eV of the Fermi level the density of states, per eV and atom and averaged over about 0.1 eV, is highest (0.62) at the upper end of that range. Within 1.5 eV of the Fermi level it is lowest (0.069) at −0.55 eV."]}, "run_times": {"this_property": ["Our DFT code, r²SCAN single point with density of states (11 atoms, 180 k-points, 1,152-point k-mesh for the density of states): 39 s on 16 vCPUs (AMD EPYC)."]}}